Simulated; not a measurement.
{"fragment": "Cl", "formula": "Cl", "covered_by": "AlCl*, 7 in the cell, or 7.5 a nm²", "face": "NiAl(110)", "about": "Part of a network of reactions for the thermal atomic layer deposition of NiAl on itself. The slab was cut from the crystal at rev-vdW-DF2's lattice (a = 2.881 Å), and is 6.2 Å thick, with its lowest 50% of atoms held and Al and Ni outermost. In rev-vdW-DF2 it had the lowest surface energy of 8 endings of 5 low-index faces that aren't polar, each in its smallest cell, at chemical potentials midway between those of the film's equilibria with its two neighbouring solids. In rev-vdW-DF2's tests of this slab with Cl, CO and an adatom, a finer k-mesh than the energies' moved an energy of adsorption by up to 0.02 eV (1.2%), a wider cell (where the site was the same) by 0.01 eV (1.1%), and more held layers by 0.04 eV (2.9%), where the percentages are of those energies' mean size.", "method": "Plane-wave PAW DFT in our DFT code. rev-vdW-DF2 made the structures and vibrations, from starts that learned potentials proposed, and r²SCAN+rVV10, optB88-vdW and RPBE are single points on those structures. optB88-vdW is close kin to rev-vdW-DF2, so their agreement shows little. RPBE has no dispersion, so it binds large fragments too weakly, to the slab and to each other. A star marks what is adsorbed. Energies are electronic, with no zero-point energy unless they say so. PET-MAD ran with D3 dispersion. The slab is Al32Ni32, with its lowest 32 atoms held, in a cell of 0.94 nm² by 22.5 Å, with a dipole correction. Its k-mesh is 2×2 shifted for structures and 3×3 for energies, which are extrapolated from a Gaussian smearing of 0.2 eV. Each energy had a search for lower electronic states. rev-vdW-DF2's also tested for a magnet, and the other methods have spin only where it found one. In a bond or a structure the slab's atoms are marked (s) and the layer's (l), and z is from the slab's highest atom under the layer alone. Atoms count as bonded within 1.22 times the sum of their covalent radii plus 0.1 Å, and hollows of different stacking aren't told apart. Wavenumbers are with the slab held still, so by the reduced mass the stretch of a bond to one of its atoms is too low, by up to about half where that atom is much the lighter. The layer is held still too, so the stretch of a heavy atom's bond to one of its light atoms can be several times too low. The layer's copies are spectators, and whatever the equation names is added to them. Every structure has that same count, which stay whole on the slab but are arranged anew, and its energy is taken against the layer alone, as its own search arranged it, which needn't be the lowest way. What is added can squeeze the spectators into the rest of a small cell, which can cost more than on a wide face at this coverage. Only a metal atom that is added, bare or in a complex, may bond to spectators, and not if one of its ligands is their like. Any other bond to one counts as another species, and so as another step. Whether such a layer would form, or last at a process's temperature, isn't tested here.", "the_layer_alone_in_rev-vdW-DF2": {"copies_by_their_bonds": {"Al to 2 Al and 2 Ni": 7}, "contacts_of_bonding_length_between_copies": {"Al–Cl": 6, "Al–Al": 6}}, "known_errors": ["Against 9 binding energies of H, O and small molecules on Ru, Rh and Ir, derived from measurements, the mean absolute error was 0.33 eV (29% of the mean size) in rev-vdW-DF2, 0.49 (43%) in r²SCAN+rVV10, 0.33 (29%) in optB88-vdW and 0.29 (25%) in RPBE. In rev-vdW-DF2, all of them were too strong. RPBE's error is mostly that of NH₃ and two alkanes, which it binds too weakly or not at all. In rev-vdW-DF2, 7 differences between them of over 0.2 eV (0.61 on average) were 25% off, and 100% had the right sign. So rev-vdW-DF2 missed our pass mark (0.2 eV and 25%, with differences under 50% off and 85% right in sign). Trends between faces are barely tested. No measured case had a halogen, a precursor or a large ligand, or was on Mo or a compound.", "That check is of clean faces. Among spectators only two values were checked, water's binding among O on Ru and CO's barrier to burning among O on Rh (with 0.44 of a layer, against the measured 0.5), and the mean absolute error was 0.18 eV (20% of the mean size) in rev-vdW-DF2, 0.33 (37%) in r²SCAN+rVV10, 0.18 (21%) in optB88-vdW and 0.27 (30%) in RPBE. These are too few for a pass.", "A lower arrangement may exist. A fragment that is no step's reactant has seldom had such a start.", "Of 161 random states and tops on covered faces, a search twice as long from another seed found one lower by over 0.1 eV for 29 (18%), by 1.12 eV at most, and only a higher one for 25. It found one for 1 of the 2 that had none.", "In 14 random cases with no spin in the narrower cells, VASP's r²SCAN+rVV10 gave the saddles' heights over their two ends within 0.008 eV of this program's on average (1.0% of their mean size), and 0.04 eV at worst."], "search": "The learned potential PET-MAD relaxed 56 starts, and then 32 changes to the lowest. One more had DFT's state on the clean face, held while the spectators settled. Some were set aside, as it bonded to a spectator (43 starts); a spectator broke up (7 starts); a spectator rose out of contact with the slab (1 start). Another learned potential relaxed the lowest again. DFT relaxed 5 of the proposed structures.", "reaction": "Cl(g) → Cl*", "its_energy_eV": {"covered": {"rev-vdW-DF2": -2.1, "r²SCAN+rVV10": -2.23, "optB88-vdW": -2.04, "RPBE": -1.4, "range": "0.83 eV, 43% of their mean size (0.19 eV without RPBE)", "signs": "agree"}, "clean": {"rev-vdW-DF2": -3.32, "r²SCAN+rVV10": -3.45, "optB88-vdW": -3.29, "RPBE": -2.77}}, "rise_from_the_clean_face_eV": {"rev-vdW-DF2": 1.23, "r²SCAN+rVV10": 1.22, "optB88-vdW": 1.24, "RPBE": 1.37, "range": "0.15 eV, 12% of their mean size (0.02 eV without RPBE)", "signs": "agree"}, "in_rev-vdW-DF2": {"bonded": "Cl to 1 Al and 2 Ni", "bonded_on_the_clean_face": "Cl to 1 Al and 2 Ni", "bonds_to_the_slab_Å": {"Cl1–Al(s)": [2.4], "Cl1–Ni(s)": [2.47, 2.47]}, "bader_charge_e": -0.69, "work_function_eV": {"the_layer_alone": 4.72, "with_it": 5.09}, "wavenumbers_cm-1": "97 144 198", "to_the_nearest_spectators_Å": ["Cl1–Al(l) 2.96", "Cl1–Al(l) 3.20", "Cl1–Al(l) 3.62"], "structure_Å": "Cl1 0.00 0.00 1.62; Al(s) -1.28 0.84 -0.23; Ni(s) 1.31 0.93 -0.25; Ni(s) -0.40 -1.54 -0.26; Al(l) 2.15 2.02 1.83; Al(l) -0.75 -3.10 1.78; Al(l) -2.86 2.22 1.75"}, "doubts": ["Some of these results are doubtful; see the notes after them."], "notes_on_the_results": {"doubts": ["In rev-vdW-DF2 4 of 5 starts of Cl* didn't stay as they were. The lowest of those bonded to a spectator, or changed or pushed off one, 1.34 eV below the given state, which may be short-lived."]}, "run_times": ["a search for a fragment's layers with the learned potential PET-MAD (88 atoms): 1,740 s on 16 vCPUs (AMD EPYC).", "anneals by molecular dynamics, and relaxations with a learned potential, and not DFT (78 atoms): 109 s on one shared H100.", "relaxations with a learned potential, and not DFT, 2 runs (78 to 79 atoms): 2 s each on one shared H100.", "rev-vdW-DF2 relaxation of a slab in our DFT code, 10 runs (78 to 79 atoms): 37 to 358 s each on 16 vCPUs (AMD EPYC, Intel Xeon).", "rev-vdW-DF2 single point on a slab in our DFT code, with a search for lower electronic states, 4 runs (78 to 79 atoms): 31 to 238 s each on 16 vCPUs (AMD EPYC).", "a search for a fragment's poses with the learned potential PET-MAD (65 atoms): 46 s on 16 vCPUs (AMD EPYC).", "a search for a fragment's poses among spectators with the learned potential PET-MAD (79 atoms): 563 s on 16 vCPUs (AMD EPYC).", "a search for spectators' places around a held fragment with the learned potential PET-MAD (79 atoms): 169 s on 16 vCPUs (AMD EPYC).", "r²SCAN+rVV10 single point on a slab in our DFT code, with a search for lower electronic states, 2 runs (78 to 79 atoms): 199 to 222 s each on 16 vCPUs (Intel Xeon).", "optB88-vdW single point on a slab in our DFT code, with a search for lower electronic states, 2 runs (78 to 79 atoms): 52 to 74 s each on 16 vCPUs (Intel Xeon).", "RPBE single point on a slab in our DFT code, with a search for lower electronic states, 2 runs (78 to 79 atoms): 22 to 66 s each on 16 vCPUs (AMD EPYC, Intel Xeon).", "rev-vdW-DF2 force constants of an adsorbate by finite differences in our DFT code (79 atoms): 211 s on 16 vCPUs (Intel Xeon)."]}